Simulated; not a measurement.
{"formula": "Rb2TaCl4F2", "space_group": "C2/m", "property": "Bader charges", "method": {"name": "r²SCAN+rVV10, with Bader's analysis of the density", "program": "our DFT code", "known_error": "In our tests on over 100 crystals, our DFT code's and VASP's mean charges of an element differed by 0.01 e in the median, and by about 0.3 e at most, in perchlorates, where our DFT code's match a calculation with all the electrons."}, "notes": ["A Bader charge is not an oxidation state: in a salt it's usually smaller, and in an alloy it also counts how the atoms share the space.", "Our own script averages the atoms' charges, and gives any maximum of the density on a bond between two like atoms of a non-metal or metalloid to those atoms.", "The values leave out spin–orbit coupling.", "The remaining notes are on the crystal's structure and ground state.", "Without a U, the gap in r²SCAN+rVV10 of a compound with moments on an open d shell can be several times too narrow.", "The magnetic orders were compared without spin–orbit coupling, which is strong on Ta, and can change which is lowest.", "r²SCAN+rVV10 can choose the wrong magnetic order, or give one to a crystal that really has none."], "structure": {"cell": {"a": 8.958, "b": 10.061, "c": 6.73, "beta": 131.56}, "sites": [["Rb", "4g", 0, 0.2181, 0], ["Ta", "2c", 0, 0, 0.5], ["Cl", "4h", 0, 0.2432, 0.5], ["Cl", "4i", 0.2851, 0, 0.9775], ["F", "4i", 0.1674, 0, 0.4175]], "relaxed_in": "r²SCAN+rVV10", "starting_structure": "a calculated one, made by putting other elements into a structure from the Materials Project or the Crystallography Open Database and relaxing it with the learned potential PET-OMat"}, "values": {"mean_charges_e": {"Rb": 0.88, "Ta": 2.48, "Cl": -0.7, "F": -0.73}, "mean_basin_volumes_Å3": {"Rb": 26.5, "Ta": 11.6, "Cl": 31.4, "F": 17.3}}, "ground_state": {"method": "r²SCAN+rVV10", "program": "our DFT code", "energy_above_hull_meV_per_atom": 14, "magnetic_order": "antiferromagnetic"}, "run_times": {"this_property": ["Our DFT code, r²SCAN+rVV10 single point with Bader charges (18 atoms, 96 k-points, spin-polarised): 19 s on 16 vCPUs (AMD EPYC)."]}}